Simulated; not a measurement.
{"formula": "Sr4N2S", "space_group": "Cmcm", "property": "phonon spectrum", "method": {"name": "harmonic phonons by finite displacements in r²SCAN", "program": "The DFT code for the forces and phonopy 4.13 for the interpolation, with our own scripts for the force constants and sums", "known_error": "In our tests of r²SCAN on insulators without moments, the highest optical frequency at Γ, without any longitudinal shift, was typically 1.3% from the measured one (91 crystals) and the entropy at 298 K 1.2% (62), with nine in ten within about 6 and 4%, but one soft polar mode was 30% too low."}, "notes": ["The force constants are from frozen waves at 6 distinct wavevectors, on a superlattice that is at least 7 Å across.", "The LO–TO splitting is from Born charges and ε∞ found by perturbation theory with r²SCAN.", "The optical frequencies at Γ are without the shift of the longitudinal modes.", "On a superlattice under 10 Å across the displacements may be off by 5% or more, since it has few of the long waves on which they rest.", "The sums over the modes are given whether or not the crystal survives to each temperature, and leave out anharmonicity and thermal expansion.", "An instability between the calculated wavevectors could be missed, as could a weak one to a uniform strain.", "The Debye temperature is that of a Debye spectrum with the same mean frequency, and can lie far from the usual one, which rests on the sound waves.", "The dispersion's lines are in the reciprocal axes of the conventional cell, and run from Γ up to the wave that doubles the primitive cell. A point with * is interpolated, which is least sure for the lowest branches, and can make a real mode imaginary. At ζ = 0 the longitudinal modes have their shift for that direction. On a superlattice under 10 Å across, a low mode with * can be off by half or more, as one was in our test of HfVGe.", "Wavevectors q are in the reciprocal axes of the conventional cell. After ≡ comes the shortest equivalent one."], "structure": {"cell": {"a": 3.93, "b": 12.969, "c": 12.75}, "sites": [["Sr", "4a", 0, 0, 0], ["Sr", "4c", 0, 0.4435, 0.25], ["Sr", "8f", 0, 0.2666, 0.6059], ["N", "8f", 0, 0.3625, 0.0683], ["S", "4c", 0, 0.1082, 0.25]], "relaxed_in": "r²SCAN", "starting_structure": "a calculated one from the Alexandria database"}, "values": {"has_imaginary_modes": false, "highest_frequency_cm-1": 458, "optical_frequencies_at_gamma_cm-1": [45, 45, 62, 63, 71, 84, 92, 92, 94, 105, 115, 120, 120, 124, 130, 142, 142, 150, 152, 185, 186, 186, 188, 193, 195, 204, 209, 216, 216, 220, 225, 252, 278, 327, 332, 341, 384, 414, 450], "highest_longitudinal_frequency_at_gamma_cm-1": 458, "frequencies_at_zone_boundary_cm-1": {"q = (0, 0, 1/2)": [29, 29, 32, 32, 59, 59, 61, 61, 83, 83, 89, 89, 112, 112, 118, 118, 131, 131, 148, 148, 163, 163, 178, 178, 190, 190, 195, 195, 207, 207, 216, 216, 223, 223, 265, 265, 329, 329, 399, 399, 446, 446], "q = (1, 0, 0) ≡ (0, 1, 0)": [41, 54, 59, 59, 61, 63, 63, 81, 81, 89, 93, 95, 102, 111, 113, 113, 121, 122, 130, 147, 151, 153, 164, 174, 183, 187, 194, 194, 208, 211, 213, 216, 217, 234, 234, 309, 319, 374, 389, 399, 411, 449], "q = (1, 0, 1/2) ≡ (0, 1, 1/2)": [48, 48, 51, 51, 62, 62, 78, 78, 86, 86, 98, 98, 109, 109, 113, 113, 122, 122, 132, 132, 146, 146, 172, 172, 185, 185, 200, 200, 210, 210, 215, 215, 217, 217, 265, 265, 362, 362, 387, 387, 436, 436], "q = (1/2, 1/2, 0)": [76, 79, 83, 85, 92, 98, 101, 101, 104, 110, 118, 122, 125, 125, 128, 128, 136, 140, 140, 145, 147, 152, 172, 174, 179, 187, 213, 218, 225, 241, 254, 256, 273, 277, 278, 298, 314, 343, 356, 382, 386, 404], "q = (1/2, 1/2, 1/2)": [81, 81, 82, 82, 98, 98, 103, 103, 110, 110, 113, 113, 118, 118, 130, 130, 137, 137, 141, 141, 150, 150, 176, 176, 182, 182, 214, 214, 235, 235, 255, 255, 278, 278, 283, 283, 330, 330, 371, 371, 396, 396]}, "dispersion_cm-1": {"(ζ, 0, 0)": {"ζ = 0": [0, 0, 0, 45, 45, 63, 71, 81, 84, 92, 92, 94, 105, 115, 120, 120, 124, 130, 142, 142, 150, 152, 185, 186, 186, 193, 195, 204, 209, 215, 216, 220, 225, 252, 278, 327, 332, 341, 378, 384, 414, 450], "ζ = 1/2*": [76, 83, 86, 86, 91, 98, 99, 101, 102, 108, 112, 120, 125, 126, 131, 135, 137, 138, 140, 143, 146, 150, 173, 173, 181, 186, 208, 219, 226, 244, 256, 257, 277, 278, 282, 287, 310, 340, 359, 380, 396, 398], "ζ = 1": [41, 54, 59, 59, 61, 63, 63, 81, 81, 89, 93, 95, 102, 111, 113, 113, 121, 122, 130, 147, 151, 153, 164, 174, 183, 187, 194, 194, 208, 211, 213, 216, 217, 234, 234, 309, 319, 374, 389, 399, 411, 449]}, "(0, ζ, 0)": {"ζ = 0": [0, 0, 0, 45, 45, 62, 63, 71, 84, 92, 94, 98, 105, 115, 120, 120, 124, 142, 142, 142, 150, 152, 185, 186, 186, 188, 193, 195, 204, 209, 216, 216, 225, 246, 252, 327, 332, 341, 384, 387, 414, 458], "ζ = 1/2*": [32, 32, 53, 56, 61, 62, 62, 64, 77, 84, 90, 92, 111, 114, 117, 123, 125, 127, 134, 147, 153, 156, 166, 182, 185, 189, 191, 196, 207, 211, 216, 217, 225, 237, 245, 314, 321, 360, 388, 395, 412, 453], "ζ = 1": [41, 54, 59, 59, 61, 63, 63, 81, 81, 89, 93, 95, 102, 111, 113, 113, 121, 122, 130, 147, 151, 153, 164, 174, 183, 187, 194, 194, 208, 211, 213, 216, 217, 234, 234, 309, 319, 374, 389, 399, 411, 449]}, "(0, 0, ζ)": {"ζ = 0": [0, 0, 0, 45, 48, 62, 63, 71, 84, 92, 92, 101, 105, 115, 120, 120, 124, 130, 142, 144, 152, 163, 185, 186, 188, 192, 193, 195, 204, 209, 216, 216, 220, 225, 253, 278, 327, 332, 384, 414, 440, 450], "ζ = 1/4*": [15, 17, 30, 40, 44, 62, 62, 76, 83, 85, 89, 96, 105, 116, 119, 120, 127, 135, 139, 151, 154, 164, 181, 183, 189, 192, 194, 195, 205, 208, 216, 216, 221, 224, 256, 274, 327, 331, 389, 409, 442, 449], "ζ = 1/2": [29, 29, 32, 32, 59, 59, 61, 61, 83, 83, 89, 89, 112, 112, 118, 118, 131, 131, 148, 148, 163, 163, 178, 178, 190, 190, 195, 195, 207, 207, 216, 216, 223, 223, 265, 265, 329, 329, 399, 399, 446, 446]}}, "density_of_states": {"bin_width_cm-1": 25, "percent_of_modes": [0, 2, 7, 13, 14, 12, 8, 6, 7, 7, 5, 4, 2, 3, 3, 4, 2, 1, 0]}, "mean_frequency_cm-1": 184, "mean_frequency_by_element_cm-1": {"Sr": 125, "N": 299, "S": 188}, "debye_temperature_of_the_mean_frequency_K": 353, "widest_gap_cm-1": 0, "zero_point_energy_meV_per_atom": 34.2, "vibrational_free_energy_meV_per_atom": {"50 K": 34, "100 K": 30, "200 K": 11, "298 K": -18, "600 K": -149, "1000 K": -382}, "vibrational_entropy_J_per_K_mol_atoms": {"50 K": 3.5, "100 K": 11.2, "200 K": 23.9, "298 K": 32.7, "600 K": 49.4, "1000 K": 62.0}, "isochoric_heat_capacity_J_per_K_mol_atoms": {"50 K": 7.2, "100 K": 15.0, "200 K": 21.1, "298 K": 23.0, "600 K": 24.4, "1000 K": 24.8}, "isochoric_specific_heat_at_298_K_J_per_g_K": 0.393, "mean_on_site_force_constant_N_per_m": {"Sr": 96, "N": 80, "S": 74}, "rms_displacement_along_one_axis_at_298_K_Å": {"Sr": 0.098, "N": 0.11, "S": 0.109}, "rms_displacement_along_one_axis_at_0_K_Å": {"Sr": 0.043, "N": 0.068, "S": 0.057}, "rms_displacement_by_axis_at_298_K_Å": {"Sr": {"a": 0.1, "b": 0.097, "c": 0.098}, "N": {"a": 0.116, "b": 0.106, "c": 0.108}, "S": {"a": 0.093, "b": 0.106, "c": 0.124}}}, "ground_state": {"method": "r²SCAN", "program": "dft", "energy_above_hull_meV_per_atom": 28, "magnetic_order": "none"}, "notes_on_the_results": {"notes": ["The zone's boundary is listed only where a wave doubles the cell. The softest mode there has 86% of its kinetic energy on Sr, and moves the atoms mostly along a.", "The spectrum has no gap wider than 6 cm⁻¹.", "The remaining notes are on the crystal's structure and ground state.", "At its size, the gap in r²SCAN is typically 20 to 40% too narrow, by our tests, and can be under half the real one."]}, "run_times": {"this_property": ["r²SCAN single point (14 atoms, 192 k-points): 39 s on 4 vCPUs (AMD EPYC).", "r²SCAN single point, 62 runs: from 15 s (14 atoms, 192 k-points) to 92 s (28 atoms, 96 k-points) on 16 vCPUs, summing to 41 min.", "r²SCAN DFPT permittivity and Born charges with their ground state (14 atoms, 80 k-points, further k-points of its own for the field's response): 79 s on 16 vCPUs (AMD EPYC).", "phonopy, phonon spectrum and thermal properties from given force constants (14 atoms): 3 s on 4 vCPUs (AMD EPYC).", "phonopy, phonon density of states from given force constants (14 atoms): 2 s on 4 vCPUs (AMD EPYC).", "phonopy, phonon dispersion from given force constants (14 atoms): 1 s on 4 vCPUs (AMD EPYC).", "Together these used 11 vCPU-hours."]}}